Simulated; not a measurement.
{"formula": "Ca2NiAu3Ga4", "space_group": "P-4m2", "property": "electric field gradients and quadrupole couplings", "method": {"name": "r²SCAN", "program": "dft", "known_error": "These runs use's own PAW data, which differ from the ground state's."}, "notes": ["The gradients are for atoms at rest. Vzz is the tensor's principal value of largest size. A coupling is the size of eQVzz/h, for the isotope's tabulated quadrupole moment Q (Stone, IAEA, INDC(NDS)-0833, 2021). A site's number counts its element's sites in the structure's order.", "Spin–orbit coupling is left out, which can move the gradients at and beside Au. In our tests it moved some heavy elements' by next to nothing, and Bi's in Bi₂Se₃ by over half."], "caution": "Some of these results are doubtful; see the notes after them.", "values": {"sites": {"Ca": {"Vzz_1e21_V_per_m2": 1.0, "asymmetry": 0.22, "isotope": "43Ca", "quadrupole_coupling_size_MHz": 0.99, "highest_NQR_line_MHz": 0.211}, "Ni": {"Vzz_1e21_V_per_m2": null}, "Au1": {"Vzz_1e21_V_per_m2": 9.43, "asymmetry": 0.0, "Vzz_axis": "along c", "isotope": "197Au", "quadrupole_coupling_size_MHz": 125, "highest_NQR_line_MHz": 62.4}, "Au2": {"Vzz_1e21_V_per_m2": -7.14, "asymmetry": 0.02, "Vzz_axis": "along c (towards a neighbouring Ga)", "isotope": "197Au", "quadrupole_coupling_size_MHz": 94.4, "highest_NQR_line_MHz": 47.2}, "Ga1": {"Vzz_1e21_V_per_m2": -3.73, "asymmetry": 0.0, "isotope": "69Ga", "quadrupole_coupling_size_MHz": 15.4, "highest_NQR_line_MHz": 7.71}, "Ga2": {"Vzz_1e21_V_per_m2": -3.85, "asymmetry": 0.0, "isotope": "69Ga", "quadrupole_coupling_size_MHz": 15.9, "highest_NQR_line_MHz": 7.95}, "Ga3": {"Vzz_1e21_V_per_m2": -1.64, "asymmetry": 0.05, "isotope": "69Ga", "quadrupole_coupling_size_MHz": 6.76, "highest_NQR_line_MHz": 3.38}}}, "structure": {"cell": {"a": 4.207, "c": 10.883}, "sites": [["Ca", "2g", 0, 0.5, 0.2434], ["Ni", "1a", 0, 0, 0], ["Au", "1b", 0.5, 0.5, 0], ["Au", "2g", 0, 0.5, 0.644], ["Ga", "1c", 0.5, 0.5, 0.5], ["Ga", "1d", 0, 0, 0.5], ["Ga", "2g", 0, 0.5, 0.877]], "relaxed_in": "r²SCAN", "starting_structure": "a calculated one from the Alexandria database"}, "ground_state": {"method": "r²SCAN", "program": "dft", "energy_above_hull_meV_per_atom": 69, "magnetic_order": "none"}, "notes_on_the_results": {"notes": ["In 10²¹ V/m², Vzz comes out as −0.16 (asymmetry 0.00) at Ni. That isn't given as a value, since it changes much with the k-points.", "At Au1, a coarser mesh of k-points changes the gradient by 7%.", "By Löwdin's projections in the DFT code, Au1's d orbitals hold 9.56 electrons, and dxy + dx²−y² − (dxz + dyz)/2 − dz² is −0.01, with z along the axis of Vzz; Au2's d orbitals hold 9.57 electrons, and dxy + dx²−y² − (dxz + dyz)/2 − dz² is +0.01, with z along the axis of Vzz. These counts move charge from anions to cations, so they compare only between sites with like neighbours, and to about 0.03 electron. A positive imbalance makes Vzz more positive, but uneven p orbitals, which aren't counted, often outweigh it.", "The gradient at Au1 and Au2 is less sure than the known error says. Those of linear gold(I) were 11 to 38% too small, and those of square-planar gold(III) up to 1.9 mm/s off, most of all where the measured one is near zero.", "At Ca, Ga1, Ga2 and Ga3, a coarser mesh of k-points may change the gradient by up to a quarter, or by 0.04 × 10²¹ V/m² where it is small."]}, "run_times": {"this_property": ["r²SCAN single point with electric field gradients (10 atoms, 1,960 k-points): 2.4 min on 4 vCPUs (Intel Xeon).", "r²SCAN single point with electric field gradients on a coarser k-mesh as a check (10 atoms, 968 k-points): 68 s on 4 vCPUs (Intel Xeon).", "r²SCAN single point (10 atoms, 432 k-points): 44 s on 4 vCPUs (AMD EPYC).", "Together these used 17 vCPU-minutes."]}}